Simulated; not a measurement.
{"formula": "ZnCoAl4O8", "space_group": "F-43m", "property": "magnetic ordering temperature, exchange couplings and magnons", "method": {"name": "r²SCAN+U (U = 2.3 eV on Co) fit to collinear orders' energies, with a classical Monte Carlo", "program": "The DFT code and UppASD 6.0.2", "known_error": "On oxides and fluorides with a U it was mostly too low, and came within a quarter of the measured ordering temperature for 7 of 9 in our first test but only 1 of 11 in a second, where it gave 0.1 to 2 times the measured one, and it was far too high for a ferromagnetic iodide."}, "notes": ["These values belong to the calculated collinear order, which may well not be the real one, and another order would have others.", "The couplings are from the energies of collinear orders, with the relaxed crystal held. 4 runs were made, in cells of up to 28 atoms. The k-meshes have 32 to 36 points.", "They are fitted to E = −Σ J e·e over pairs of unit vectors, so a positive J favours parallel spins. There are 2 couplings, out to 8.1 Å, which take in those of longer bonds. They have as many terms as there are energies, so nothing tests the fit.", "The model leaves out anisotropy, which can hold a collinear order against a small gain.", "The Curie–Weiss temperature is much rougher than an ordering temperature, and can have the wrong sign where couplings compete.", "A coupling's neighbours are the number of such pairs that an atom of its first site has, on average.", "With the same couplings, quantum spins S would have mean-field and Curie–Weiss temperatures (S + 1)/S times as large as these classical ones.", "With a U the couplings and magnons may still be too strong. Classical spins order too low, which can hide that in the temperature.", "The remaining notes are on the crystal's structure and ground state.", "In our tests on oxides, the gap in r²SCAN with a U missed measured ones by 0.5 eV on average, and was about as often too wide as too narrow.", "r²SCAN+U can choose the wrong magnetic order, or give one to a crystal that really has none."], "caution": "Some of these results are doubtful; see the notes after them.", "structure": {"cell": {"a": 8.093}, "sites": [["Zn", "4a", 0, 0, 0], ["Co", "4c", 0.25, 0.25, 0.25], ["Al", "16e", 0.6249, 0.6249, 0.6249], ["O", "16e", 0.3896, 0.3896, 0.3896], ["O", "16e", 0.8608, 0.8608, 0.8608]], "relaxed_in": "r²SCAN+U (U = 2.3 eV on Co)", "starting_structure": "a calculated one, made by putting other elements into a structure from the Materials Project or the Crystallography Open Database and relaxing it with the learned potential PET-OMat"}, "values": {"neel_temperature_K": 1.9, "mean_field_temperature_K": 5.9, "curie_weiss_temperature_K": -18, "model_keeps_the_order": false, "magnon_bandwidth_meV": null, "mean_spins_with_what_they_induce_μB": {"Co": 3.0}, "chief_couplings": [{"pair": "Co–Co", "distance_Å": 5.72, "neighbours": 12, "spins": "67% opposed", "J_meV": -0.38}, {"pair": "Co–Co", "distance_Å": 8.09, "neighbours": 6, "spins": "parallel", "J_meV": 0.0}]}, "ground_state": {"method": "r²SCAN+U", "program": "dft", "energy_above_hull_meV_per_atom": 1, "magnetic_order": "antiferromagnetic"}, "notes_on_the_results": {"notes": ["All of one atom's couplings add up to: Co +1.51 meV. In such a sum each counts as positive where it favours this order. In the model, parallel spins lie 3.0 meV per spin above this order, with the structure held.", "Cooled in UppASD, the model ends in another collinear order, under 0.01 meV per spin below this order. That gain is 0.4% of the cooled state's energy. In that state the Co–Co pairs at 5.72 Å that are opposed in this order have a mean cosine of −0.50, and the Co–Co pairs at 5.72 Å that are parallel in this order have a mean cosine of 0.00.", "In a classical Monte Carlo (UppASD) the cooled state orders at 1.9 K, against 5.9 K in mean field. That state isn't the collinear order that was calculated, but is nearly level with it and has no net moment either, so its temperatures are taken for the crystal's. In one direction its order has next to no stiffness, since its layers or chains are hardly coupled or since couplings cancel, and a lone layer or chain of such spins never quite orders. So the Monte Carlo's figure is only an estimate: the temperature at which the order spreads across the finite sample that was simulated, or across one of its layers. Whether and where the real crystal orders would depend on its anisotropy and on quantum fluctuations, which are left out. Couplings that oppose this order cancel 50% of those that favour it. The Monte Carlo's figure is sensitive to errors in that share."]}, "run_times": {"this_property": ["r²SCAN+U single point, 4 runs (28 atoms, spin-polarised): from 21 s (32 k-points) to 25 s (36 k-points) on 4 vCPUs (AMD EPYC), summing to 90 s.", "UppASD, classical Heisenberg Monte Carlo temperature scan with the model's ground state (2 spins and 18 couplings per cell, supercells of some thousands of spins): 24 s on 16 vCPUs (Intel Xeon).", "Together these used 12 vCPU-minutes."]}}